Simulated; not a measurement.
{"reaction": "GeMe3(StBu) → GeMe3(SH) + Me2C=CH2", "what": "Loss of an alkene from StBu in (tert-butanethiolato)trimethylgermane, in the gas", "ligands": {"Me": "methyl", "StBu": "tert-butanethiolato", "SH": "sulfanyl"}, "about": "Each species is calculated as one uncharged molecule in vacuum, in its lowest form found, whatever its form in a real solid, liquid or vapour. Molecules are chosen to fill series, and some have never been made.", "series": ["Loss of an alkene from StBu in MMe3(StBu), in the gas", "Loss of an alkene from X in GeMe3X, in the gas"], "method": {"program": "The DFT code, in Gaussian basis sets, with all electrons and scalar relativity (X2C).", "structures": "Shapes, conformers and spins were searched with the learned potential OrbMol-v2. The lowest few of each spin were then relaxed in PBE0-D3(BJ), which also gave the harmonic vibrations. That used x2c-TZVPPall on C and H, and the energies' basis on other atoms.", "energies": "Single points on those structures, each with a search for lower electronic states, in x2c-TZVPPall (quadruple zeta from K on) with added diffuse functions, and with no counterpoise correction. Open shells are unrestricted, and so is a singlet where that lowers it. Each species has the spin that is lowest in ωB97M-V, which is the main method. ωB97M(2) is a double hybrid.", "CCSD(T)": "On restricted Hartree–Fock orbitals, in x2c-TZVPPall, plus MP2's change on going to x2c-QZVPPall with added diffuse functions. Hf to Hg instead have cc-pwCVTZ-PP and cc-pwCVQZ-PP, with core potentials. The valence is correlated, with any shells just under it, and the rest is frozen. It isn't extrapolated to a complete basis.", "thermal_terms": "An ideal gas at 1 bar, of rigid rotors with PBE0-D3(BJ)'s unscaled harmonic vibrations. The entropy of modes under about 100 cm⁻¹ is damped by Grimme's formula. Only one conformer counts, so entropies and free energies of floppy molecules are rough. All the methods share these terms, and the spin–orbit shift.", "charges_and_bond_orders": "Intrinsic charges and spin populations come from the DFT code's own form of intrinsic atomic orbitals, and bond orders are Wiberg–Mayer indices in similar orbitals.", "spin_orbit_coupling": "Only degenerate radicals' first-order lowering is counted, from their PBE0 orbitals, or for a free atom from the DFT code's built-in PBE atom."}, "check_against_measurements": "This kind of step is unchecked, as the check had no such case. On 16 measured enthalpies of reductive elimination (of H2, CH4, SiH4 or a halogen, mostly from groups 13 and 14), ωB97M-V is off by a mean of 11 kJ/mol (3.7%), and passes the marks that were set beforehand.", "check_of_the_search": "Of 139 random reactions that were searched again, with 2.5 times the effort and other random starts, 0 of 263 species and 2 of 32 saddles came out over 4 kJ/mol lower. The largest fall in a barrier was 41 kJ/mol (13%). The reaction enthalpies moved by a mean of 0.1 kJ/mol (0.04%). That leaves out 1 whose repeat hadn't ended.", "products_less_reactants": {"enthalpy_at_298_K_kJ_per_mol": {"ωB97M-V": 67.0, "PBE0-D3(BJ)": 74.0, "r²SCAN-D4": 66.2, "ωB97M(2)": 70.6, "CCSD(T)": 68.9}, "agreement": "The 5 values agree on its sign. They span 8 kJ/mol, or 12% of ωB97M-V's.", "its_parts_kJ_per_mol": {"ωB97M-V electronic energy": 82.1, "spin–orbit shift": 0.0, "PBE0-D3(BJ) zero-point energy": -18.0, "heating to 298 K": 2.9}, "PBE0-D3(BJ)_entropy_at_298_K_J_per_mol_K": 191, "ωB97M-V_Gibbs_energy_at_1_bar_kJ_per_mol": {"298 K": 10, "500 K": -30, "700 K": -70}, "D3(BJ)_dispersion's_part_of_PBE0's_value_kJ_per_mol": 21.4}, "barrier": {"path": "One step, in the reactant's spin, in which a hydrogen moves from the alkyl group's second carbon to the ligand's donor atom, whose bond to that group breaks. No other mechanism was searched, and one may be faster.", "search": "It's the lowest found in 24 tries with the learned potential OrbMol-v2, refined in PBE0-D3(BJ). Only the potential's own saddle, which lies close by, was followed downhill to both sides.", "check_against_measurements": "This kind of step is unchecked, as the check had no such case. A check on 9 measured activation energies (of β-hydride elimination from alkyls of B, Al and Ga, and of the decay of SiH4, Si2H6 and GeH4) missed its marks, as only 5 gave a saddle in PBE0. With ωB97M-V added for such saddles, 9 of the same cases give one, and ωB97M-V is off by a mean of 10 kJ/mol (6.3%), and most on Si2H6, whose saddle lies under its products. Its changes between like molecules are 83% off, and too few are clear for a verdict.", "from_the_separate_reactants_to_the_saddle_without_tunnelling": {"enthalpy_at_298_K_kJ_per_mol": {"ωB97M-V": 241.7, "PBE0-D3(BJ)": 223.4, "r²SCAN-D4": 204.1, "ωB97M(2)": 246.8, "CCSD(T)": 245.8}, "agreement": "The 5 values agree on its sign. They span 43 kJ/mol, or 18% of ωB97M-V's.", "its_parts_kJ_per_mol": {"ωB97M-V electronic energy": 260.4, "spin–orbit shift": 0.0, "PBE0-D3(BJ) zero-point energy": -20.9, "heating to 298 K": 2.2}, "PBE0-D3(BJ)_entropy_at_298_K_J_per_mol_K": 22, "ωB97M-V_Gibbs_energy_at_1_bar_kJ_per_mol": {"298 K": 235, "500 K": 232, "700 K": 230}, "D3(BJ)_dispersion's_part_of_PBE0's_value_kJ_per_mol": 2.9}, "saddle_in_PBE0-D3(BJ)": {"imaginary_wavenumber_cm⁻¹": 1186, "breaking": [{"bond": "C–H", "length_Å": 1.215, "order": 0.59}, {"bond": "S–C", "length_Å": 2.851, "order": 0.31}], "forming": [{"bond": "S–H", "length_Å": 1.936, "order": 0.26}], "moving_hydrogen's_intrinsic_charge_e": 0.24, "centre's_intrinsic_charge_e": 0.93, "atoms_Å": "Ge 0.000 0.000 0.000; C 0.998 0.318 -1.654; H 1.059 -0.600 -2.241; H 2.007 0.652 -1.415; H 0.513 1.085 -2.258; C 0.867 -1.434 1.002; H 0.321 -1.621 1.927; H 0.894 -2.353 0.413; H 1.886 -1.142 1.255; C -1.811 -0.599 -0.465; H -2.409 -0.710 0.439; H -1.768 -1.563 -0.976; H -2.308 0.113 -1.125; C -1.625 3.327 -1.473; C -1.829 3.685 -0.056; C -1.141 4.872 0.488; C -2.792 3.011 0.732; S -0.053 1.836 1.192; H -1.912 2.298 -1.677; H -0.601 3.503 -1.797; H -2.285 3.977 -2.067; H -1.770 5.746 0.261; H -0.164 5.028 0.035; H -1.044 4.813 1.571; H -1.939 2.272 1.183; H -3.190 3.554 1.584; H -3.502 2.378 0.208"}}, "rates": {"method": "Transition-state theory for this one path, with no tunnelling or recrossing. It's capped where the step or its reverse would outrun the collisions of hard spheres 5 Å across. It's the forward rate alone, in the high-pressure limit, so a small molecule at a reactor's pressure can be far slower, and a surface far faster. The rates aren't checked against measurements, and an error of 10 kJ/mol changes one 8-fold at 300 °C. The methods share their entropies, whose error can be tenfold too, and isn't in the spread.", "200 °C": {"log10_of_the_rate_per_s": {"ωB97M-V": -12.7, "PBE0-D3(BJ)": -10.7, "r²SCAN-D4": -8.5, "ωB97M(2)": -13.2, "CCSD(T)": -13.1}, "spread_across_methods_in_powers_of_ten": 4.7, "in_ωB97M-V": {"set_by": "the saddle", "ΔH_kJ_per_mol": 242, "log10_of_the_prefactor_of_exp(−ΔH/RT)_per_s": 14.0}}, "300 °C": {"log10_of_the_rate_per_s": {"ωB97M-V": -8.0, "PBE0-D3(BJ)": -6.3, "r²SCAN-D4": -4.6, "ωB97M(2)": -8.5, "CCSD(T)": -8.4}, "spread_across_methods_in_powers_of_ten": 3.9, "in_ωB97M-V": {"set_by": "the saddle", "ΔH_kJ_per_mol": 242, "log10_of_the_prefactor_of_exp(−ΔH/RT)_per_s": 14.1}}, "400 °C": {"log10_of_the_rate_per_s": {"ωB97M-V": -4.7, "PBE0-D3(BJ)": -3.3, "r²SCAN-D4": -1.8, "ωB97M(2)": -5.1, "CCSD(T)": -5.0}, "spread_across_methods_in_powers_of_ten": 3.3, "in_ωB97M-V": {"set_by": "the saddle", "ΔH_kJ_per_mol": 242, "log10_of_the_prefactor_of_exp(−ΔH/RT)_per_s": 14.1}}}, "species": [{"species": "GeMe3(StBu)", "name": "(tert-butanethiolato)trimethylgermane", "formula": "C7H18GeS", "spin": "singlet", "starts_relaxed": {"by the learned potential": 32, "by DFT, until clearly higher": 2}, "in_PBE0-D3(BJ)": {"bonds_to_the_centre": [{"ligand": "Me", "count": 3, "distances_Å": {"Ge–C": 1.95}, "bond_order": 0.89, "relaxed_force_constant_N_per_m": 254, "ligand's_intrinsic_charge_e": -0.24}, {"ligand": "StBu", "count": 1, "distances_Å": {"Ge–S": 2.232}, "bond_order": 0.93, "relaxed_force_constant_N_per_m": 199, "ligand's_intrinsic_charge_e": -0.22}], "angles_degrees": {"C–Ge–C": [110], "C–Ge–S": [102, 112, 113]}, "centre's_charge_e": {"intrinsic": 0.93, "Bader": 1.58}, "dipole_moment_D": 1.77, "highest_filled_level_eV": -6.34, "orbital_gap_eV": 6.03, "zero_point_energy_kJ_per_mol": 614.5, "entropy_at_298_K_J_per_mol_K": 503, "strongest_harmonic_infrared_bands_[cm⁻¹,km/mol]": [[609, 40], [843, 176], [1191, 56], [3041, 92], [3120, 44]], "atoms_Å": "Ge 0.000 0.000 0.000; C 0.903 0.173 -1.719; H 1.046 -0.817 -2.156; H 1.878 0.638 -1.573; H 0.326 0.781 -2.413; C 1.026 -1.178 1.161; H 0.512 -1.312 2.113; H 1.147 -2.151 0.683; H 2.013 -0.757 1.353; C -1.800 -0.708 -0.252; H -2.324 -0.757 0.702; H -1.724 -1.716 -0.664; H -2.381 -0.098 -0.944; C -1.145 3.067 -1.105; C -1.205 3.064 0.413; C -0.820 4.439 0.947; C -2.600 2.696 0.896; S 0.044 1.915 1.145; H -1.460 2.109 -1.520; H -0.137 3.282 -1.459; H -1.821 3.833 -1.498; H -1.543 5.183 0.600; H 0.172 4.731 0.599; H -0.817 4.450 2.038; H -2.646 2.699 1.985; H -3.328 3.420 0.517; H -2.894 1.707 0.547"}}, {"species": "GeMe3(SH)", "name": "trimethyl(sulfanyl)germane", "formula": "C3H10GeS", "spin": "singlet", "starts_relaxed": {"by the learned potential": 24, "by DFT, until clearly higher": 2}, "in_PBE0-D3(BJ)": {"bonds_to_the_centre": [{"ligand": "Me", "count": 3, "distances_Å": {"Ge–C": 1.946}, "bond_order": 0.9, "relaxed_force_constant_N_per_m": 259, "ligand's_intrinsic_charge_e": -0.24}, {"ligand": "SH", "count": 1, "distances_Å": {"Ge–S": 2.242}, "bond_order": 0.92, "relaxed_force_constant_N_per_m": 198, "ligand's_intrinsic_charge_e": -0.26}], "angles_degrees": {"C–Ge–C": [111, 112], "C–Ge–S": [104, 109]}, "centre's_charge_e": {"intrinsic": 0.97, "Bader": 1.59}, "dipole_moment_D": 2.18, "highest_filled_level_eV": -6.87, "orbital_gap_eV": 6.48, "zero_point_energy_kJ_per_mol": 313.2, "entropy_at_298_K_J_per_mol_K": 404, "strongest_harmonic_infrared_bands_[cm⁻¹,km/mol]": [[382, 32], [615, 48], [847, 154], [1259, 33], [3057, 20]], "atoms_Å": "Ge 0.000 0.000 0.000; C 0.243 0.339 1.901; H -0.628 -0.008 2.456; H 1.124 -0.187 2.269; H 0.376 1.408 2.077; C 1.565 0.559 -1.012; H 1.723 1.632 -0.893; H 1.427 0.335 -2.069; H 2.452 0.034 -0.657; C -1.621 0.832 -0.675; H -2.488 0.475 -0.118; H -1.555 1.915 -0.565; H -1.758 0.595 -1.730; S -0.333 -2.195 -0.316; H 0.846 -2.560 0.211"}}, {"species": "Me2C=CH2", "name": "isobutene", "formula": "C4H8", "smiles": "C=C(C)C", "spin": "singlet"}], "run_times": ["search over shapes, conformers and spins, with the learned potential OrbMol-v2, 3 runs (12 to 27 atoms): 18 to 223 s each on 4 vCPUs (AMD EPYC, Intel Xeon).", "PBE0-D3(BJ) relaxations and vibrations, in the DFT code (27 atoms): 169 s on 16 vCPUs (AMD EPYC).", "single points in four functionals, with PBE0's charges and bond orders, in the DFT code, 2 runs (27 atoms): 118 to 239 s each on 16 vCPUs (AMD EPYC).", "PBE0-D3(BJ) relaxations and vibrations, in the DFT code (15 atoms): 130 s on 8 vCPUs (AMD EPYC).", "single points in four functionals, with PBE0's charges and bond orders, in the DFT code (15 atoms): 80 s on 8 vCPUs (AMD EPYC).", "PBE0-D3(BJ) relaxations and vibrations, in the DFT code (12 atoms): 16 s on 4 vCPUs (AMD EPYC).", "single points in four functionals, with PBE0's charges and bond orders, in the DFT code (12 atoms): 53 s on 4 vCPUs (AMD EPYC).", "CCSD(T) in a triple-zeta basis, and MP2 in a quadruple-zeta one, in the DFT code, 2 runs (27 atoms): 33 to 38 s each on one H200.", "CCSD(T) in a triple-zeta basis, and MP2 in a quadruple-zeta one, in the DFT code (15 atoms): 80 s on 16 vCPUs (AMD EPYC).", "CCSD(T) in a triple-zeta basis, and MP2 in a quadruple-zeta one, in the DFT code (12 atoms): 16 s on 8 vCPUs (AMD EPYC).", "search for the saddle point, with the learned potential OrbMol-v2 (27 atoms): 668 s on 4 vCPUs (AMD EPYC).", "PBE0-D3(BJ) saddle search and vibrations, in the DFT code (27 atoms): 154 s on 16 vCPUs (AMD EPYC)."]}